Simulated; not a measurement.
{"material": "amorphous SiO₂/largely crystalline HfO₂ with an oxide layer of Pb", "family": "dipole layers between amorphous silica and largely crystalline hafnia", "design": {"dopant": "Pb", "codopant": null, "share": 50}, "added_cations_1e14_per_cm2": {"Pb": 7.26}, "method": "Learned potentials made this structure. NEP89 quenched the two films, and PET-MAD relaxed them, and then, with every mass set to 25 u, melted the middle of the stack at 5000 K, held it at 3200 K for 4.5 ps, cooled it to 1400 K in 9 ps and then to 100 K, and relaxed it. r²SCAN at 500 eV (PAW, Γ point, dipole correction) then relaxed it for up to 12 steps, towards 0.12 eV/Å. Atoms tagged 0 stayed where the potentials put them, and those tagged 2 moved as one body. The undoped stacks' and crystalline oxides' values were calculated beforehand in the DFT code, with the same PAW files. A threshold shift is the vacuum step of a blank, which is the same stack with a layer of HfO₂, less this stack's.", "check_against_measurements": "This method missed its check: for six elements, differences between mean shifts were 0.32 V off, where 0.25 was allowed and predicting no change gives 0.44. That supports a large change's direction, and not its size. The other quantities are unchecked. No measured shift was compared for Pb.", "limits": "There is no silicon channel, gate metal or fixed charge, and the layer was put at the interface by hand. The potentials have no explicit long-range electrostatics. PET-MAD's energies favour large dipoles more than r²SCAN's do, so it probably exaggerates differences between layers. The slab's free faces can set its gap. The melt's height is fixed by an assumed volume for each oxide, which the added thickness mostly repeats.", "note": "This is one small glass. Its step scatters from glass to glass by 0.6 to 1.2 V, depending on the layer, so only the mean of many is a prediction. A state's shares are as the DFT code divides it among the atoms, and another division would give other shares.", "zero_of_the_shifts": "The blank only adds HfO₂ to HfO₂, which should shift nothing, yet its vacuum step lies 0.26 ± 0.05 V from that of the stack with no layer, for an unknown cause. So the zero of these shifts is unsure by about that much, and those from the blank were mostly more negative than the measured ones.", "threshold_shift_of_all_cells_V": {"mean": -0.876, "standard_error": 0.071, "cells": 128, "mean_from_the_stack_with_no_layer": -0.611}, "r2SCAN": {"vacuum_step_hafnia_less_silica_eV": -0.309, "slab_gap_eV": 3.07, "highest_filled_state_shares": {"O": 0.95, "Si": 0.0, "Hf": 0.05, "Pb": 0.0}, "lowest_empty_state_shares": {"O": 0.35, "Si": 0.01, "Hf": 0.05, "Pb": 0.59}, "threshold_shift_V": -1.394, "largest_force_left_eV_per_angstrom": 0.114, "dopants": {"Pb": {"effective_coordination_number": 2.97, "oxygen_bond_angstrom": 2.291, "share_of_its_oxygens_on_Si": 0.41, "share_of_its_oxygens_on_Hf": 0.59}}, "Si_O_Si_bridges": 45, "oxygens_on_one_Si": 6, "O_O_bonds": 0}, "structure_from_the_learned_potentials": {"cell_angstrom": [10.5, 10.5, 30.0], "elements": "O O O O O Si Si Si Si O Si Si O O O O O O O O Si Si O O Si Si O O O O Si O O Si Si O O Si O O Si Si Si Si O Si O O O O O O Si Si O O O Si O O O O O Si O O O O O Si O O Hf O Hf Hf Hf Hf O O O O O O O O O O O Hf O O O O O O O O O O O O O O Hf Hf Hf O O O O O Hf Hf Hf O O O O O Hf Hf Hf Hf Hf Hf O Hf O Hf Hf O O O O O Hf Hf O O Hf O O O Pb Pb O Pb O Pb O Pb O O Pb O Pb Pb O O", "tags": "0110100111100100111001010110001111000011111110111000011100000000001110012211112111212112212221211212122112122121212112121221222211221111212221121111111111111111", "positions_angstrom": [[1.5, 6.109, 8.803], [10.411, 2.288, 11.328], [0.282, 8.144, 12.827], [9.453, 1.032, 5.476], [8.387, 7.178, 12.296], [4.208, 8.184, 6.481], [9.647, 2.476, 6.271], [7.089, 6.309, 11.899], [9.988, 7.037, 11.996], [4.043, 9.265, 10.882], [8.205, 4.517, 9.605], [3.072, 6.487, 8.67], [7.533, 4.379, 8.172], [0.163, 3.726, 14.238], [8.498, 3.562, 5.857], [2.8, 2.696, 7.795], [2.216, 1.642, 10.095], [1.885, 3.546, 12.151], [4.319, 5.085, 13.152], [9.347, 2.106, 7.834], [7.524, 4.675, 6.586], [0.931, 4.519, 13.085], [7.769, 8.031, 7.915], [5.654, 3.833, 15.112], [6.704, 9.218, 7.944], [10.466, 6.459, 9.051], [5.814, 7.317, 11.716], [3.265, 4.152, 5.711], [8.193, 6.123, 6.201], [9.105, 8.671, 5.675], [1.507, 2.066, 11.557], [5.792, 2.895, 12.622], [9.081, 0.576, 9.996], [6.407, 1.383, 12.561], [9.963, 10.041, 5.987], [0.976, 9.902, 5.468], [5.645, 8.907, 6.76], [2.952, 1.328, 8.66], [5.771, 0.692, 11.23], [1.739, 0.826, 12.544], [3.334, 6.292, 13.618], [4.312, 7.68, 11.254], [8.919, 1.854, 11.018], [5.654, 4.224, 13.542], [10.42, 5.473, 12.21], [2.338, 2.895, 6.238], [8.03, 1.436, 12.293], [3.749, 6.701, 10.117], [7.352, 5.556, 10.497], [3.351, 7.867, 7.834], [0.69, 3.065, 6.106], [9.98, 10.101, 7.609], [4.397, 5.188, 6.349], [5.07, 10.304, 10.11], [5.996, 9.196, 9.393], [3.799, 6.962, 15.008], [5.934, 4.643, 6.146], [2.359, 10.478, 6.083], [3.961, 5.355, 7.917], [3.424, 9.337, 5.661], [2.252, 0.192, 7.715], [2.692, 1.472, 5.488], [4.458, 0.77, 8.923], [8.807, 7.499, 6.808], [10.143, 7.243, 7.671], [4.354, 6.725, 5.734], [10.221, 7.358, 10.378], [9.693, 5.066, 9.286], [8.16, 3.081, 10.309], [9.003, 0.622, 8.391], [7.481, 0.161, 7.961], [3.3, 7.49, 12.51], [3.934, 4.989, 24.103], [5.084, 3.238, 24.528], [8.133, 8.501, 20.388], [5.548, 3.221, 19.361], [0.303, 6.684, 19.15], [0.266, 10.292, 19.205], [10.333, 3.248, 24.532], [1.544, 10.291, 20.824], [6.801, 4.916, 18.951], [1.54, 3.21, 20.8], [2.641, 3.245, 24.479], [6.813, 8.472, 18.854], [5.404, 4.989, 22.714], [6.8, 3.209, 20.919], [6.798, 6.756, 20.833], [5.403, 8.491, 22.712], [10.33, 10.246, 24.527], [5.519, 10.251, 18.996], [7.888, 10.245, 24.478], [7.93, 8.495, 22.52], [5.404, 1.492, 22.709], [9.629, 1.463, 18.908], [2.639, 10.242, 24.475], [6.77, 10.243, 20.781], [9.277, 3.27, 20.599], [2.683, 1.497, 22.52], [0.252, 3.187, 17.052], [2.681, 8.496, 22.515], [9.308, 10.199, 20.655], [5.081, 10.241, 24.524], [5.078, 6.739, 24.527], [5.581, 10.191, 16.877], [5.561, 6.742, 19.087], [1.269, 10.247, 23.002], [2.959, 1.502, 20.363], [7.932, 4.993, 22.522], [10.329, 6.744, 24.528], [4.071, 10.259, 20.528], [7.887, 6.748, 24.478], [0.499, 10.116, 16.985], [6.522, 3.241, 23.002], [8.19, 1.468, 20.394], [1.272, 3.248, 23.004], [5.497, 6.604, 17.039], [9.579, 5.021, 18.785], [7.933, 1.497, 22.521], [4.078, 3.237, 20.749], [7.891, 3.245, 24.479], [2.93, 4.982, 20.4], [3.931, 8.49, 24.1], [9.182, 8.494, 24.106], [8.194, 5.022, 20.389], [6.518, 6.741, 23.003], [9.185, 4.994, 24.106], [2.637, 6.746, 24.471], [3.937, 1.491, 24.103], [1.602, 8.477, 18.943], [0.235, 3.273, 19.142], [6.52, 10.242, 23.002], [0.153, 8.496, 22.716], [1.643, 1.482, 18.772], [6.84, 1.557, 18.871], [4.077, 6.716, 20.549], [4.278, 8.489, 18.75], [9.185, 1.496, 24.107], [3.006, 8.486, 20.411], [0.155, 1.5, 22.716], [2.682, 4.991, 22.518], [1.267, 6.745, 22.999], [4.356, 1.598, 18.787], [0.439, 6.99, 16.958], [0.153, 4.995, 22.714], [1.584, 1.614, 16.386], [5.794, 8.241, 15.59], [9.319, 6.779, 20.57], [1.371, 9.463, 11.389], [4.327, 4.859, 18.808], [9.718, 4.752, 15.959], [6.856, 5.264, 13.12], [2.27, 8.449, 16.79], [1.545, 6.738, 20.847], [6.138, 0.584, 13.923], [9.405, 8.578, 16.538], [9.546, 8.547, 18.754], [4.055, 5.007, 16.424], [6.589, 1.45, 15.89], [1.898, 5.612, 13.835], [1.583, 5.023, 18.909]]}, "structure_after_r2SCAN": {"cell_angstrom": [10.5, 10.5, 30.0], "elements": "O O O O O Si Si Si Si O Si Si O O O O O O O O Si Si O O Si Si O O O O Si O O Si Si O O Si O O Si Si Si Si O Si O O O O O O Si Si O O O Si O O O O O Si O O O O O Si O O Hf O Hf Hf Hf Hf O O O O O O O O O O O Hf O O O O O O O O O O O O O O Hf Hf Hf O O O O O Hf Hf Hf O O O O O Hf Hf Hf Hf Hf Hf O Hf O Hf Hf O O O O O Hf Hf O O Hf O O O Pb Pb O Pb O Pb O Pb O O Pb O Pb Pb O O", "tags": "0110100111100100111001010110001111000011111110111000011100000000001110012211112111212112212221211212122112122121212112121221222211221111212221121111111111111111", "positions_angstrom": [[1.5, 6.109, 8.803], [10.464, 2.229, 11.365], [0.31, 8.18, 12.824], [9.453, 1.032, 5.476], [8.429, 7.192, 12.273], [4.208, 8.184, 6.481], [9.647, 2.476, 6.271], [7.127, 6.324, 11.893], [10.031, 7.068, 11.989], [4.071, 9.272, 10.898], [8.219, 4.521, 9.606], [3.072, 6.487, 8.67], [7.533, 4.379, 8.172], [0.241, 3.69, 14.147], [8.498, 3.562, 5.857], [2.8, 2.696, 7.795], [2.227, 1.63, 10.084], [1.936, 3.591, 12.052], [4.378, 5.023, 13.116], [9.347, 2.106, 7.834], [7.524, 4.675, 6.586], [0.996, 4.535, 13.035], [7.769, 8.031, 7.915], [5.765, 3.768, 15.065], [6.704, 9.218, 7.944], [10.474, 6.481, 9.059], [5.86, 7.333, 11.687], [3.265, 4.152, 5.711], [8.193, 6.123, 6.201], [9.105, 8.671, 5.675], [1.57, 2.078, 11.56], [5.894, 2.904, 12.554], [9.101, 0.581, 9.988], [6.454, 1.373, 12.534], [9.963, 10.041, 5.987], [0.976, 9.902, 5.468], [5.645, 8.907, 6.76], [2.952, 1.328, 8.66], [5.833, 0.702, 11.182], [1.871, 0.86, 12.553], [3.418, 6.246, 13.597], [4.349, 7.68, 11.248], [8.967, 1.846, 11.028], [5.734, 4.198, 13.515], [10.489, 5.514, 12.174], [2.338, 2.895, 6.238], [8.08, 1.408, 12.293], [3.777, 6.717, 10.098], [7.364, 5.557, 10.493], [3.351, 7.867, 7.834], [0.69, 3.065, 6.106], [9.98, 10.101, 7.609], [4.397, 5.188, 6.349], [5.083, 10.308, 10.107], [5.988, 9.185, 9.38], [3.934, 6.901, 14.967], [5.934, 4.643, 6.146], [2.359, 10.478, 6.083], [3.961, 5.355, 7.917], [3.424, 9.337, 5.661], [2.252, 0.192, 7.715], [2.692, 1.472, 5.488], [4.458, 0.77, 8.923], [8.807, 7.499, 6.808], [10.143, 7.243, 7.671], [4.354, 6.725, 5.734], [10.25, 7.401, 10.369], [9.695, 5.092, 9.282], [8.234, 3.09, 10.318], [9.003, 0.622, 8.391], [7.481, 0.161, 7.961], [3.348, 7.45, 12.495], [4.126, 4.866, 23.978], [5.276, 3.115, 24.402], [8.318, 8.381, 20.265], [5.728, 3.097, 19.247], [0.485, 6.574, 19.028], [0.435, 10.174, 19.084], [10.526, 3.125, 24.406], [1.73, 10.18, 20.694], [6.979, 4.792, 18.835], [1.728, 3.089, 20.667], [2.834, 3.123, 24.353], [6.996, 8.345, 18.725], [5.596, 4.867, 22.588], [6.989, 3.081, 20.787], [6.989, 6.636, 20.705], [5.595, 8.368, 22.586], [10.522, 10.124, 24.401], [5.696, 10.126, 18.906], [8.08, 10.122, 24.352], [8.122, 8.372, 22.394], [5.597, 1.37, 22.583], [9.797, 1.351, 18.781], [2.831, 10.12, 24.349], [6.96, 10.12, 20.652], [9.466, 3.155, 20.479], [2.875, 1.375, 22.394], [0.437, 3.097, 16.936], [2.873, 8.374, 22.389], [9.495, 10.083, 20.534], [5.273, 10.119, 24.399], [5.27, 6.617, 24.401], [5.794, 10.092, 16.783], [5.744, 6.625, 18.982], [1.461, 10.125, 22.876], [3.136, 1.38, 20.237], [8.124, 4.871, 22.397], [10.522, 6.621, 24.402], [4.255, 10.142, 20.417], [8.079, 6.625, 24.352], [0.638, 10.011, 16.868], [6.714, 3.119, 22.876], [8.373, 1.353, 20.269], [1.464, 3.125, 22.878], [5.68, 6.468, 16.94], [9.755, 4.907, 18.661], [8.126, 1.374, 22.395], [4.265, 3.111, 20.63], [8.083, 3.122, 24.353], [3.106, 4.862, 20.278], [4.124, 8.368, 23.975], [9.374, 8.372, 23.98], [8.38, 4.905, 20.264], [6.71, 6.619, 22.877], [9.377, 4.871, 23.981], [2.83, 6.624, 24.345], [4.129, 1.368, 23.977], [1.775, 8.373, 18.821], [0.412, 3.155, 19.026], [6.712, 10.12, 22.876], [0.345, 8.374, 22.59], [1.812, 1.361, 18.638], [7.017, 1.434, 18.746], [4.258, 6.596, 20.429], [4.449, 8.376, 18.632], [9.378, 1.374, 23.981], [3.18, 8.368, 20.291], [0.347, 1.378, 22.59], [2.875, 4.869, 22.392], [1.459, 6.623, 22.873], [4.524, 1.473, 18.662], [0.611, 6.885, 16.835], [0.345, 4.873, 22.588], [1.743, 1.499, 16.272], [5.969, 8.127, 15.536], [9.511, 6.664, 20.449], [1.427, 9.495, 11.423], [4.501, 4.737, 18.693], [9.862, 4.701, 15.938], [6.905, 5.284, 13.113], [2.445, 8.388, 16.661], [1.734, 6.622, 20.714], [6.14, 0.571, 13.874], [9.553, 8.465, 16.416], [9.717, 8.429, 18.634], [4.167, 4.906, 16.366], [6.776, 1.338, 15.846], [1.964, 5.608, 13.808], [1.765, 4.911, 18.778]]}, "run_times": ["melt and quench of 2 cells with the learned potential PET-MAD, 64 runs (160 atoms): 1,930 to 5,071 s each on 4 vCPUs (AMD EPYC, Intel Xeon).", "r²SCAN relaxation, 128 runs (160 atoms): 90 to 915 s each on 16 vCPUs (AMD EPYC, Intel Xeon).", "HSE06 single point, 4 runs (160 atoms): 415 to 471 s each on 16 vCPUs (AMD EPYC)."]}